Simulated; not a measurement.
{"material": "HfMo₂ on c-BN(110)", "family": "contacts to nitride semiconductors", "design": {"semiconductor": "c-BN", "face": "(110)", "contact": "HfMo2"}, "name": "HfMo₂ on c-BN(110)", "semiconductor": "c-BN", "semiconductor_face": "(110)", "contact": "HfMo2", "contact_structure": "relaxed from COD 1522747", "contact_space_group": "Fd-3m", "spin": "none, so any magnetic order is left out", "terminating_element": null, "segregated_element": null, "method": "Periodic cells of alternating semiconductor and contact, each with two interfaces and its own orientation of the contact, which takes the strain. The learned potential PET-MAD chose each cell's endings and arrangement. Our DFT code then relaxed all but the semiconductor's middle in r²SCAN (PAW, 480 eV). A barrier joins r²SCAN's Fermi level to the bulk's HSE06 band edges through the electrostatic potential in that middle, with spin–orbit coupling in the valence edge. It and the interface energy are means of the cell's two interfaces. The interface energy is against the bulk semiconductor and the strained contact, whose strain energy is the learned potential's, at the chemical potentials given, which are in the middle of any range that is left free, and against the pure element for any added atoms. That with no reservoir has each cell at the potentials that favour it least, of those that the two crystals allow. A relaxation has settled once its forces are under 0.12 eV/Å and the next step promises under 0.03 eV, or once they are under 0.35 eV/Å and two steps have gained under 0.03 eV.", "check_against_measurements": {"summary": "This method failed its comparison with measurements on such contacts. Against published electron barriers of 13 contacts on GaN and AlN, it was 1.16 eV off (root mean square), though studies of n-type and p-type layers differ by more than that among themselves. Within one study, the difference between two contacts was 1.00 eV off, which is worse than the 0.42 eV of predicting none. AlGaN₂, BN, most compounds and interface energies are unchecked. That comparison came before the search was made to favour stoichiometric faces, and a rerun of most of its cases was still worse than predicting none. The calculated gaps of GaN and AlN are 3.15 and 5.61 eV, against a measured 3.43 (Liu et al., MRS Proceedings) and 6.02 (Physical Review B 82, 075208, 2010). So these values are this method's, and aren't known to be a real contact's.", "properties": {}}, "notes": ["every interface is clean and at 0 K; the search lets the outer 3 to 4 Å of each crystal mix, which for a reactive metal can take up most or all of the contact, as that may be only 11 Å thick", "the search is short and can miss the lowest arrangement, and the barriers have no image lowering or band bending", "the k-mesh is shifted to leave out the zone's centre, so states at a band's very edge aren't sampled; a negative barrier means that the Fermi level lies in the band, and its size is rough", "VASP supplied the band edges' small steps from the k-mesh to the true extrema, and the spin–orbit shift", "in choosing the cells, any more or less N than a stoichiometric face has was priced at whichever end of the semiconductor's range of chemical potentials favours it least"], "electron_barrier_eV": 3.0, "hole_barrier_eV": 2.78, "hse06_band_gap_eV": 5.78, "interface_energy_J_per_m2": 3.36, "interface_energy_with_no_reservoir_J_per_m2": 3.55, "values_are": "means over the cells", "cells_without_a_result": 0, "barrier_standard_error_eV": 0.24, "barrier_standard_error_is": "from these cells' scatter", "chemical_potentials_against_the_elements_eV": {"B": -1.32, "N": -1.32, "Hf": -0.25, "Mo": -0.13}, "cells": [{"contact_face": "(100)", "contact_strains_percent": [1.6, -4.3], "area_angstrom2": 55.4, "formula": "B89Hf15Mo28N90", "electron_barrier_eV": 2.99, "hole_barrier_eV": 2.79, "interface_energy_J_per_m2": 3.38, "rough_electron_barriers_at_the_semiconductors_upper_and_lower_faces_from_the_field_in_its_middle_eV": [3.34, 2.65], "k_mesh": [6, 4, 1], "largest_force_eV_per_angstrom": 0.274, "relaxation_settled": true, "thickest_mixed_layer_angstrom": 0.0, "contact_atoms": 43, "contact_atoms_over_3.6_angstrom_from_the_semiconductors": 28, "structure_from_the_learned_potential": {"lattice_angstrom": [[5.11, 0.0, 0.0], [0.0, 10.84, 0.0], [-2.565, -0.891, 33.419]], "species": ["Mo", "Mo", "Mo", "Mo", "Hf", "Hf", "Mo", "Mo", "Mo", "Mo", "Hf", "N", "N", "B", "B", "N", "N", "N", "N", "B", "B", "B", "B", "N", "N", "B", "N", "B", "N", "B", "B", "N", "N", "B", "B", "B", "B", "N", "N", "N", "N", "N", "B", "N", "B", "B", "B", "N", "B", "N", "B", "B", "N", "B", "N", "N", "B", "B", "N", "B", "B", "N", "N", "B", "N", "N", "B", "B", "N", "B", "N", "N", "N", "N", "N", "N", "N", "B", "B", "B", "B", "B", "B", "N", "N", "N", "N", "N", "N", "B", "B", "B", "B", "B", "B", "N", "N", "N", "N", "N", "N", "B", "B", "B", "B", "B", "B", "N", "N", "N", "N", "N", "N", "B", "B", "B", "B", "B", "B", "N", "N", "N", "N", "N", "N", "B", "B", "B", "B", "B", "B", "N", "N", "N", "N", "N", "N", "B", "B", "B", "B", "B", "B", "N", "N", "B", "N", "B", "N", "B", "N", "B", "B", "B", "N", "B", "B", "N", "N", "N", "N", "N", "N", "B", "B", "B", "B", "N", "N", "B", "B", "N", "B", "B", "B", "B", "N", "N", "N", "B", "B", "N", "N", "B", "N", "N", "B", "B", "N", "N", "Hf", "Hf", "Mo", "Mo", "Mo", "Mo", "Hf", "Hf", "Mo", "Mo", "Mo", "Mo", "Hf", "Hf", "Mo", "Mo", "Mo", "Mo", "Hf", "Hf", "Mo", "Mo", "Mo", "Mo", "Hf", "Hf", "Mo", "Mo", "Mo", "Mo", "Hf", "Hf"], "cartesian_positions_angstrom": [[3.834, 8.302, -13.7], [3.834, 5.478, -13.594], [3.835, 0.113, -13.462], [3.836, 2.822, -13.391], [1.282, 6.9, -12.852], [1.281, 1.411, -12.564], [2.497, 9.543, -11.552], [0.06, 9.542, -11.549], [2.496, 4.131, -11.465], [0.057, 4.128, -11.463], [3.834, 6.953, -11.176], [5.109, 2.646, -9.658], [2.55, 2.644, -9.656], [1.279, 5.417, -9.576], [3.833, 9.097, -9.55], [2.574, 6.218, -9.532], [5.091, 6.217, -9.527], [2.56, 9.928, -9.523], [0.001, 9.921, -9.514], [1.284, 9.116, -9.507], [3.832, 5.324, -9.489], [3.831, 1.98, -9.366], [1.274, 1.969, -9.358], [1.285, 8.082, -8.345], [3.833, 8.086, -8.336], [2.557, 7.185, -8.31], [3.835, 0.913, -8.33], [0.008, 7.189, -8.306], [1.276, 0.909, -8.321], [2.558, 0.015, -8.319], [-0.001, 0.011, -8.314], [1.272, 4.461, -8.284], [3.829, 4.432, -8.26], [2.542, 3.602, -8.236], [0.005, 3.601, -8.235], [1.284, 9.02, -7.032], [3.837, 9.024, -7.031], [2.558, 9.938, -7.041], [5.117, 9.934, -7.038], [2.555, 6.305, -7.018], [0.003, 6.304, -7.013], [2.55, 2.689, -6.997], [1.28, 5.414, -6.994], [-0.001, 2.69, -6.996], [3.835, 5.414, -6.982], [3.83, 1.8, -6.976], [1.274, 1.799, -6.973], [1.283, 8.123, -5.762], [2.56, 7.223, -5.744], [3.836, 8.126, -5.756], [0.005, 7.226, -5.743], [-0.002, -0.014, -5.741], [3.831, 0.889, -5.744], [2.557, -0.015, -5.741], [1.278, 4.508, -5.733], [1.278, 0.889, -5.736], [2.554, 3.611, -5.713], [0.003, 3.612, -5.712], [3.832, 4.506, -5.726], [1.278, 9.022, -4.468], [3.837, 9.024, -4.463], [2.557, 6.32, -4.47], [0.002, 9.929, -4.474], [1.282, 5.42, -4.455], [0.003, 6.319, -4.472], [2.557, 9.925, -4.476], [3.832, 1.802, -4.459], [1.276, 1.804, -4.45], [2.554, 2.702, -4.463], [3.835, 5.422, -4.452], [-0.002, 2.702, -4.462], [3.832, 4.517, -3.194], [3.832, 8.13, -3.194], [3.832, 0.903, -3.194], [1.278, 4.517, -3.194], [1.278, 8.13, -3.194], [1.278, 0.903, -3.194], [0.0, 7.227, -3.194], [0.0, 0.0, -3.194], [0.0, 3.613, -3.194], [2.555, 7.227, -3.194], [2.555, 0.0, -3.194], [2.555, 3.613, -3.194], [0.0, 6.323, -1.916], [0.0, 9.936, -1.916], [0.0, 2.71, -1.916], [2.555, 6.323, -1.916], [2.555, 9.936, -1.916], [2.555, 2.71, -1.916], [1.278, 9.033, -1.916], [1.278, 1.807, -1.916], [1.278, 5.42, -1.916], [3.832, 9.033, -1.916], [3.832, 1.807, -1.916], [3.832, 5.42, -1.916], [1.278, 8.13, -0.639], [1.278, 0.903, -0.639], [1.278, 4.517, -0.639], [3.832, 8.13, -0.639], [3.832, 0.903, -0.639], [3.832, 4.517, -0.639], [2.555, 0.0, -0.639], [2.555, 3.613, -0.639], [2.555, 7.227, -0.639], [5.11, 0.0, -0.639], [5.11, 3.613, -0.639], [5.11, 7.227, -0.639], [2.555, 9.936, 0.639], [2.555, 2.71, 0.639], [2.555, 6.323, 0.639], [0.0, 9.936, 0.639], [0.0, 2.71, 0.639], [0.0, 6.323, 0.639], [3.832, 1.807, 0.639], [3.832, 5.42, 0.639], [3.832, 9.033, 0.639], [1.278, 1.807, 0.639], [1.278, 5.42, 0.639], [1.278, 9.033, 0.639], [3.832, 0.903, 1.916], [3.832, 4.517, 1.916], [3.832, 8.13, 1.916], [1.278, 0.903, 1.916], [1.278, 4.517, 1.916], [1.278, 8.13, 1.916], [0.0, 3.613, 1.916], [0.0, 7.227, 1.916], [0.0, 0.0, 1.916], [2.555, 3.613, 1.916], [2.555, 7.227, 1.916], [2.555, 0.0, 1.916], [0.0, 2.71, 3.194], [0.0, 6.323, 3.194], [0.0, 9.936, 3.194], [2.555, 2.71, 3.194], [2.555, 6.323, 3.194], [2.555, 9.936, 3.194], [1.278, 5.42, 3.194], [1.278, 9.033, 3.194], [1.278, 1.807, 3.194], [3.832, 5.42, 3.194], [3.832, 9.033, 3.194], [3.832, 1.807, 3.194], [1.274, 8.132, 4.463], [1.276, 0.906, 4.462], [2.552, 7.228, 4.465], [3.828, 0.904, 4.459], [0.004, 7.225, 4.464], [3.834, 8.129, 4.472], [5.108, 0.004, 4.463], [3.83, 4.51, 4.473], [-0.001, 3.614, 4.464], [2.553, -0.0, 4.462], [2.552, 3.615, 4.462], [1.274, 4.518, 4.482], [1.276, 1.805, 5.718], [3.829, 9.051, 5.721], [5.105, 9.928, 5.736], [2.552, 9.932, 5.742], [5.106, 2.71, 5.74], [2.55, 2.716, 5.742], [2.566, 6.31, 5.751], [5.102, 6.315, 5.751], [3.828, 1.804, 5.722], [3.837, 5.413, 5.738], [1.278, 5.423, 5.746], [1.275, 9.029, 5.75], [1.282, 8.102, 6.968], [1.281, 0.852, 6.972], [2.55, 7.278, 6.985], [0.013, 7.277, 6.989], [3.83, 0.882, 6.987], [0.008, -0.016, 7.009], [2.549, -0.019, 7.017], [2.551, 3.598, 7.035], [5.106, 3.597, 7.03], [3.836, 8.171, 7.028], [1.271, 4.488, 7.053], [3.829, 4.495, 7.075], [3.833, 9.232, 8.171], [1.278, 1.742, 8.181], [2.533, 6.37, 8.24], [0.014, 6.372, 8.246], [3.83, 5.56, 8.23], [2.538, 2.628, 8.262], [0.017, 2.628, 8.26], [3.832, 1.826, 8.246], [1.273, 5.502, 8.251], [5.046, 10.048, 8.369], [2.619, 10.044, 8.374], [1.274, 8.631, 9.13], [1.276, 3.363, 9.895], [2.612, 0.522, 10.109], [5.048, 0.522, 10.112], [5.05, 5.913, 10.288], [2.611, 5.914, 10.287], [3.832, 8.612, 11.313], [3.835, 3.296, 11.562], [1.276, 10.058, 12.069], [1.275, 7.352, 12.19], [1.277, 1.85, 12.309], [1.279, 4.672, 12.426], [3.834, 0.532, 13.149], [3.832, 6.014, 13.23], [0.002, 8.724, 14.089], [-0.001, 3.255, 14.224], [2.549, 8.725, 14.09], [2.556, 3.253, 14.222], [1.276, 0.55, 15.107], [1.275, 6.016, 15.116], [3.828, 10.063, 16.054], [3.828, 4.625, 16.089], [3.829, 7.387, 16.044], [3.83, 1.883, 16.093], [1.274, 8.736, 16.99], [1.273, 3.252, 17.056], [2.551, 5.991, 17.919], [2.549, 0.58, 18.041], [-0.005, 5.992, 17.919], [-0.003, 0.579, 18.041], [3.826, 8.745, 18.924], [3.829, 3.245, 18.988]]}, "structure_relaxed_in_r2scan": {"lattice_angstrom": [[5.11, 0.0, 0.0], [0.0, 10.84, 0.0], [-2.556, -0.908, 33.512]], "species": ["Mo", "Mo", "Mo", "Mo", "Hf", "Hf", "Mo", "Mo", "Mo", "Mo", "Hf", "N", "N", "B", "B", "N", "N", "N", "N", "B", "B", "B", "B", "N", "N", "B", "N", "B", "N", "B", "B", "N", "N", "B", "B", "B", "B", "N", "N", "N", "N", "N", "B", "N", "B", "B", "B", "N", "B", "N", "B", "B", "N", "B", "N", "N", "B", "B", "N", "B", "B", "N", "N", "B", "N", "N", "B", "B", "N", "B", "N", "N", "N", "N", "N", "N", "N", "B", "B", "B", "B", "B", "B", "N", "N", "N", "N", "N", "N", "B", "B", "B", "B", "B", "B", "N", "N", "N", "N", "N", "N", "B", "B", "B", "B", "B", "B", "N", "N", "N", "N", "N", "N", "B", "B", "B", "B", "B", "B", "N", "N", "N", "N", "N", "N", "B", "B", "B", "B", "B", "B", "N", "N", "N", "N", "N", "N", "B", "B", "B", "B", "B", "B", "N", "N", "B", "N", "B", "N", "B", "N", "B", "B", "B", "N", "B", "B", "N", "N", "N", "N", "N", "N", "B", "B", "B", "B", "N", "N", "B", "B", "N", "B", "B", "B", "B", "N", "N", "N", "B", "B", "N", "N", "B", "N", "N", "B", "B", "N", "N", "Hf", "Hf", "Mo", "Mo", "Mo", "Mo", "Hf", "Hf", "Mo", "Mo", "Mo", "Mo", "Hf", "Hf", "Mo", "Mo", "Mo", "Mo", "Hf", "Hf", "Mo", "Mo", "Mo", "Mo", "Hf", "Hf", "Mo", "Mo", "Mo", "Mo", "Hf", "Hf"], "cartesian_positions_angstrom": [[3.833, 8.265, -13.703], [3.833, 5.458, -13.596], [3.833, 0.082, -13.502], [3.833, 2.772, -13.451], [1.278, 6.852, -12.802], [1.278, 1.396, -12.64], [2.496, 9.565, -11.596], [0.059, 9.565, -11.596], [2.489, 4.08, -11.489], [0.066, 4.08, -11.489], [3.833, 6.964, -11.142], [5.109, 2.671, -9.619], [2.552, 2.672, -9.62], [1.278, 5.445, -9.61], [3.834, 9.116, -9.547], [2.562, 6.254, -9.533], [5.104, 6.253, -9.535], [2.557, 9.948, -9.517], [-0.002, 9.954, -9.519], [1.276, 9.139, -9.502], [3.832, 5.326, -9.514], [3.83, 1.981, -9.379], [1.276, 1.982, -9.363], [1.277, 8.105, -8.343], [3.832, 8.102, -8.332], [2.554, 7.207, -8.333], [3.832, 0.931, -8.318], [0.0, 7.206, -8.335], [1.278, 0.928, -8.312], [2.556, 0.029, -8.332], [-0.0, 0.03, -8.33], [1.276, 4.493, -8.3], [3.832, 4.469, -8.265], [2.545, 3.631, -8.269], [0.008, 3.631, -8.268], [1.278, 9.033, -7.049], [3.832, 9.03, -7.051], [2.557, 9.946, -7.04], [5.108, 9.946, -7.039], [2.554, 6.319, -7.02], [-0.0, 6.319, -7.019], [2.55, 2.709, -7.006], [1.277, 5.43, -7.02], [0.005, 2.707, -7.006], [3.831, 5.429, -7.003], [3.832, 1.821, -6.992], [1.278, 1.815, -6.983], [1.278, 8.13, -5.765], [2.556, 7.226, -5.754], [3.833, 8.133, -5.759], [0.0, 7.226, -5.753], [-0.002, -0.013, -5.751], [3.833, 0.898, -5.755], [2.555, -0.011, -5.752], [1.277, 4.52, -5.742], [1.276, 0.895, -5.747], [2.553, 3.624, -5.729], [0.002, 3.624, -5.73], [3.833, 4.519, -5.736], [1.277, 9.027, -4.478], [3.833, 9.03, -4.474], [2.555, 6.328, -4.47], [0.001, 9.933, -4.473], [1.278, 5.426, -4.465], [0.001, 6.328, -4.469], [2.554, 9.933, -4.475], [3.832, 1.802, -4.468], [1.276, 1.804, -4.463], [2.555, 2.708, -4.469], [3.833, 5.426, -4.462], [-0.001, 2.709, -4.47], [3.832, 4.517, -3.194], [3.832, 8.13, -3.194], [3.832, 0.903, -3.194], [1.278, 4.517, -3.194], [1.278, 8.13, -3.194], [1.278, 0.903, -3.194], [0.0, 7.227, -3.194], [0.0, 0.0, -3.194], [0.0, 3.613, -3.194], [2.555, 7.227, -3.194], [2.555, 0.0, -3.194], [2.555, 3.613, -3.194], [0.0, 6.323, -1.916], [0.0, 9.936, -1.916], [0.0, 2.71, -1.916], [2.555, 6.323, -1.916], [2.555, 9.936, -1.916], [2.555, 2.71, -1.916], [1.278, 9.033, -1.916], [1.278, 1.807, -1.916], [1.278, 5.42, -1.916], [3.832, 9.033, -1.916], [3.832, 1.807, -1.916], [3.832, 5.42, -1.916], [1.278, 8.13, -0.639], [1.278, 0.903, -0.639], [1.278, 4.517, -0.639], [3.832, 8.13, -0.639], [3.832, 0.903, -0.639], [3.832, 4.517, -0.639], [2.555, 0.0, -0.639], [2.555, 3.613, -0.639], [2.555, 7.227, -0.639], [5.11, 0.0, -0.639], [5.11, 3.613, -0.639], [5.11, 7.227, -0.639], [2.555, 9.936, 0.639], [2.555, 2.71, 0.639], [2.555, 6.323, 0.639], [0.0, 9.936, 0.639], [0.0, 2.71, 0.639], [0.0, 6.323, 0.639], [3.832, 1.807, 0.639], [3.832, 5.42, 0.639], [3.832, 9.033, 0.639], [1.278, 1.807, 0.639], [1.278, 5.42, 0.639], [1.278, 9.033, 0.639], [3.832, 0.903, 1.916], [3.832, 4.517, 1.916], [3.832, 8.13, 1.916], [1.278, 0.903, 1.916], [1.278, 4.517, 1.916], [1.278, 8.13, 1.916], [0.0, 3.613, 1.916], [0.0, 7.227, 1.916], [0.0, 0.0, 1.916], [2.555, 3.613, 1.916], [2.555, 7.227, 1.916], [2.555, 0.0, 1.916], [0.0, 2.71, 3.194], [0.0, 6.323, 3.194], [0.0, 9.936, 3.194], [2.555, 2.71, 3.194], [2.555, 6.323, 3.194], [2.555, 9.936, 3.194], [1.278, 5.42, 3.194], [1.278, 9.033, 3.194], [1.278, 1.807, 3.194], [3.832, 5.42, 3.194], [3.832, 9.033, 3.194], [3.832, 1.807, 3.194], [1.277, 8.132, 4.459], [1.279, 0.909, 4.466], [2.553, 7.231, 4.464], [3.831, 0.905, 4.466], [0.003, 7.229, 4.464], [3.834, 8.13, 4.468], [5.111, 0.008, 4.47], [3.832, 4.521, 4.48], [-0.001, 3.62, 4.473], [2.554, 0.006, 4.469], [2.558, 3.618, 4.474], [1.28, 4.522, 4.48], [1.278, 1.814, 5.738], [3.834, 9.058, 5.718], [5.11, 9.935, 5.738], [2.556, 9.934, 5.737], [5.109, 2.718, 5.742], [2.557, 2.717, 5.744], [2.566, 6.325, 5.74], [5.102, 6.329, 5.742], [3.834, 1.812, 5.748], [3.835, 5.428, 5.754], [1.278, 5.432, 5.755], [1.278, 9.033, 5.758], [1.279, 8.108, 6.964], [1.282, 0.853, 6.992], [2.542, 7.28, 6.994], [0.02, 7.278, 6.997], [3.834, 0.887, 7.006], [0.005, -0.008, 7.026], [2.556, -0.011, 7.026], [2.56, 3.612, 7.052], [5.107, 3.612, 7.051], [3.838, 8.177, 7.032], [1.278, 4.51, 7.057], [3.834, 4.525, 7.077], [3.833, 9.263, 8.123], [1.279, 1.708, 8.217], [2.535, 6.385, 8.251], [0.023, 6.381, 8.252], [3.833, 5.569, 8.245], [2.55, 2.646, 8.256], [0.008, 2.646, 8.255], [3.834, 1.82, 8.285], [1.28, 5.522, 8.254], [5.051, 10.002, 8.368], [2.616, 10.003, 8.37], [1.279, 8.608, 9.123], [1.279, 3.342, 9.835], [2.619, 0.454, 10.172], [5.048, 0.454, 10.172], [5.047, 5.944, 10.334], [2.62, 5.944, 10.334], [3.833, 8.596, 11.414], [3.833, 3.234, 11.523], [1.278, 9.999, 12.169], [1.278, 7.306, 12.251], [1.278, 1.834, 12.293], [1.278, 4.644, 12.408], [3.833, 0.482, 13.169], [3.833, 5.97, 13.279], [0.003, 8.668, 14.173], [-0.003, 3.216, 14.242], [2.552, 8.669, 14.172], [2.558, 3.216, 14.242], [1.278, 0.515, 15.135], [1.278, 5.957, 15.178], [3.832, 10.021, 16.098], [3.832, 4.574, 16.134], [3.832, 7.317, 16.111], [3.832, 1.86, 16.128], [1.277, 8.684, 17.05], [1.277, 3.208, 17.107], [2.56, 5.933, 17.992], [2.552, 0.53, 18.061], [-0.006, 5.933, 17.992], [0.002, 0.53, 18.061], [3.832, 8.698, 18.964], [3.832, 3.178, 19.053]]}}, {"contact_face": "(100)", "contact_strains_percent": [1.6, -4.3], "area_angstrom2": 55.4, "formula": "B96Hf14Mo24N97", "electron_barrier_eV": 3.41, "hole_barrier_eV": 2.37, "interface_energy_J_per_m2": 3.32, "rough_electron_barriers_at_the_semiconductors_upper_and_lower_faces_from_the_field_in_its_middle_eV": [3.29, 3.53], "k_mesh": [4, 4, 1], "largest_force_eV_per_angstrom": 0.33, "relaxation_settled": true, "thickest_mixed_layer_angstrom": 0.3, "contact_atoms": 38, "contact_atoms_over_3.6_angstrom_from_the_semiconductors": 21, "structure_from_the_learned_potential": {"lattice_angstrom": [[0.0, 7.227, 0.0], [-7.665, 0.0, 0.0], [0.446, 0.382, 32.952]], "species": ["Mo", "Mo", "Mo", "Mo", "Hf", "Hf", "Mo", "Mo", "Mo", "Mo", "B", "Hf", "Hf", "N", "N", "N", "B", "N", "N", "B", "N", "B", "B", "B", "N", "B", "B", "N", "N", "N", "B", "B", "N", "N", "B", "N", "B", "B", "N", "N", "B", "N", "B", "N", "N", "B", "B", "B", "B", "B", "N", "N", "B", "B", "B", "N", "N", "N", "N", "N", "N", "B", "B", "B", "B", "B", "B", "N", "N", "N", "N", "N", "N", "N", "N", "N", "N", "B", "B", "B", "B", "B", "B", "N", "N", "N", "N", "N", "N", "B", "B", "B", "B", "B", "B", "N", "N", "N", "N", "N", "N", "B", "B", "B", "B", "B", "B", "N", "N", "N", "N", "N", "N", "B", "B", "B", "B", "B", "B", "N", "N", "N", "N", "N", "N", "B", "B", "B", "B", "B", "B", "N", "N", "N", "N", "N", "N", "B", "B", "B", "B", "B", "B", "N", "N", "B", "N", "B", "B", "N", "B", "N", "N", "B", "B", "N", "B", "N", "N", "B", "N", "B", "N", "B", "B", "B", "N", "N", "N", "B", "B", "B", "B", "N", "N", "B", "N", "N", "B", "B", "B", "N", "N", "N", "B", "B", "B", "N", "N", "B", "N", "N", "N", "B", "B", "B", "B", "N", "N", "N", "B", "N", "B", "B", "N", "Hf", "Hf", "Mo", "Mo", "Mo", "Mo", "Hf", "Hf", "Mo", "Mo", "Mo", "Mo", "Hf", "Hf", "Mo", "Mo", "Mo", "Mo", "Hf", "Hf", "Mo", "Mo", "Mo", "Mo", "Hf", "Hf"], "cartesian_positions_angstrom": [[-4.334, 3.755, -13.43], [-6.277, 1.954, -13.427], [-0.528, 0.151, -13.348], [-2.413, 5.53, -13.338], [-5.344, 6.402, -12.763], [-1.452, 2.847, -12.061], [-4.396, 1.862, -11.65], [-0.33, 5.565, -11.503], [-2.489, 0.15, -11.475], [-6.375, 3.718, -11.386], [-4.592, 7.147, -10.703], [-3.695, 4.793, -10.431], [-6.803, 0.983, -10.418], [-4.997, 2.828, -9.74], [-0.073, 2.77, -9.728], [-2.452, 6.383, -9.593], [-6.376, 5.455, -9.577], [-5.176, 6.419, -9.579], [-2.567, 2.732, -9.57], [-1.306, 1.937, -9.529], [-7.637, 6.294, -9.523], [-3.822, 1.904, -9.467], [-1.271, 5.534, -9.418], [-7.65, 3.603, -8.366], [-6.367, 4.499, -8.331], [-2.568, -0.004, -8.322], [-5.095, 3.598, -8.32], [-1.282, 0.913, -8.295], [-3.847, 0.91, -8.291], [-1.273, 4.51, -8.285], [-2.556, 3.62, -8.245], [-5.117, -0.007, -8.244], [-3.824, 4.456, -8.238], [-6.397, 0.832, -8.23], [0.004, 0.005, -8.22], [-7.657, 2.709, -7.052], [-6.392, 1.789, -7.036], [-3.823, 5.398, -7.024], [-5.121, 2.685, -7.043], [-2.554, 6.323, -7.026], [-6.375, 5.402, -7.014], [-5.095, 6.295, -7.007], [-1.267, 1.817, -7.008], [-2.545, 2.695, -6.999], [-0.006, 6.296, -6.998], [-3.835, 1.802, -6.999], [-1.28, 5.413, -6.987], [0.002, 3.612, -5.751], [-2.553, 0.002, -5.742], [-5.11, 3.602, -5.749], [-6.385, 4.51, -5.748], [-1.267, 0.906, -5.749], [-5.112, -0.002, -5.738], [-2.557, 3.614, -5.726], [-7.657, 0.0, -5.731], [-3.835, 0.905, -5.741], [-3.835, 4.507, -5.737], [-1.281, 4.515, -5.736], [-6.389, 0.904, -5.737], [-0.001, 2.704, -4.472], [-2.551, 6.318, -4.468], [-1.278, 1.806, -4.469], [-6.39, 5.42, -4.47], [-3.831, 5.415, -4.473], [-3.833, 1.809, -4.466], [-6.387, 1.804, -4.471], [-1.273, 5.418, -4.463], [-0.001, 6.325, -4.465], [-5.114, 2.705, -4.468], [-5.112, 6.318, -4.469], [-2.555, 2.707, -4.462], [-1.278, 4.517, -3.194], [-1.278, 0.903, -3.194], [-6.387, 4.517, -3.194], [-6.387, 0.903, -3.194], [-3.832, 4.517, -3.194], [-3.832, 0.903, -3.194], [0.0, 0.0, -3.194], [0.0, 3.613, -3.194], [-5.11, 0.0, -3.194], [-5.11, 3.613, -3.194], [-2.555, 0.0, -3.194], [-2.555, 3.613, -3.194], [0.0, 6.323, -1.916], [0.0, 2.71, -1.916], [-5.11, 6.323, -1.916], [-5.11, 2.71, -1.916], [-2.555, 6.323, -1.916], [-2.555, 2.71, -1.916], [-6.387, 1.807, -1.916], [-6.387, 5.42, -1.916], [-3.832, 1.807, -1.916], [-3.832, 5.42, -1.916], [-1.278, 1.807, -1.916], [-1.278, 5.42, -1.916], [-6.387, 0.903, -0.639], [-6.387, 4.517, -0.639], [-3.832, 0.903, -0.639], [-3.832, 4.517, -0.639], [-1.278, 0.903, -0.639], [-1.278, 4.517, -0.639], [-5.11, 3.613, -0.639], [-5.11, 7.227, -0.639], [-2.555, 3.613, -0.639], [-2.555, 7.227, -0.639], [0.0, 3.613, -0.639], [0.0, 7.227, -0.639], [-5.11, 2.71, 0.639], [-5.11, 6.323, 0.639], [-2.555, 2.71, 0.639], [-2.555, 6.323, 0.639], [-7.665, 2.71, 0.639], [-7.665, 6.323, 0.639], [-3.832, 5.42, 0.639], [-3.832, 1.807, 0.639], [-1.278, 5.42, 0.639], [-1.278, 1.807, 0.639], [-6.387, 5.42, 0.639], [-6.387, 1.807, 0.639], [-3.832, 4.517, 1.916], [-3.832, 0.903, 1.916], [-1.278, 4.517, 1.916], [-1.278, 0.903, 1.916], [-6.387, 4.517, 1.916], [-6.387, 0.903, 1.916], [-2.555, 0.0, 1.916], [-2.555, 3.613, 1.916], [0.0, 0.0, 1.916], [0.0, 3.613, 1.916], [-5.11, 0.0, 1.916], [-5.11, 3.613, 1.916], [-2.555, 6.323, 3.194], [-2.555, 2.71, 3.194], [0.0, 6.323, 3.194], [0.0, 2.71, 3.194], [-5.11, 6.323, 3.194], [-5.11, 2.71, 3.194], [-1.278, 1.807, 3.194], [-1.278, 5.42, 3.194], [-6.387, 1.807, 3.194], [-6.387, 5.42, 3.194], [-3.832, 1.807, 3.194], [-3.832, 5.42, 3.194], [-6.397, 4.523, 4.465], [-3.834, 0.902, 4.463], [-5.113, 0.001, 4.462], [-6.391, 0.902, 4.471], [-2.551, 0.005, 4.455], [-0.005, 0.005, 4.467], [-1.279, 4.51, 4.469], [-5.119, 3.619, 4.469], [-1.281, 0.909, 4.47], [-3.836, 4.511, 4.47], [-0.001, 3.615, 4.461], [-2.556, 3.615, 4.469], [-5.111, 6.325, 5.733], [-6.39, 5.421, 5.73], [-2.556, 6.321, 5.727], [-0.004, 6.333, 5.748], [-3.828, 1.811, 5.73], [-5.109, 2.705, 5.746], [-3.836, 5.423, 5.726], [-7.667, 2.708, 5.745], [-1.278, 1.809, 5.745], [-1.273, 5.419, 5.735], [-6.388, 1.809, 5.747], [-2.551, 2.713, 5.753], [-6.383, 4.5, 6.985], [-3.832, 0.918, 6.99], [-2.552, 0.014, 6.976], [-5.11, 0.014, 6.993], [0.007, 0.009, 7.004], [-5.111, 3.6, 7.008], [-3.831, 4.501, 7.011], [-1.269, 4.507, 7.021], [-7.663, 3.598, 7.021], [-1.271, 0.91, 7.031], [-6.387, 0.908, 7.033], [-2.541, 3.619, 7.023], [-6.386, 5.407, 8.227], [-3.838, 5.447, 8.222], [-5.107, 6.31, 8.235], [-2.542, 6.285, 8.246], [0.003, 6.3, 8.265], [-3.824, 1.819, 8.273], [-1.266, 5.404, 8.292], [-1.269, 1.815, 8.327], [-5.095, 2.696, 8.338], [-0.006, 2.678, 8.352], [-6.369, 1.79, 8.362], [-2.552, 2.732, 8.354], [-6.409, 4.49, 9.421], [-3.789, 0.862, 9.436], [-2.544, 7.201, 9.435], [-7.632, 0.016, 9.448], [-5.024, 7.19, 9.546], [-5.138, 3.689, 9.546], [-1.265, 0.835, 9.575], [-3.888, 4.621, 9.59], [-1.278, 4.579, 9.594], [-0.042, 3.613, 9.609], [-6.351, 0.808, 9.636], [-2.555, 3.77, 9.618], [-4.17, 5.877, 10.632], [-7.598, 3.007, 11.058], [-2.85, 1.472, 11.234], [-6.785, 5.124, 11.335], [-0.042, 0.729, 11.549], [-3.822, 4.078, 11.775], [-2.025, 5.935, 11.76], [-5.753, 2.382, 11.886], [-4.806, 6.828, 12.902], [-0.989, 3.26, 12.945], [-0.099, 6.033, 13.775], [-1.949, 0.489, 13.819], [-3.87, 2.305, 13.862], [-5.776, 4.14, 13.87], [-6.77, 1.435, 14.722], [-2.925, 5.035, 14.757], [-0.067, 4.124, 15.749], [-3.901, 0.493, 15.727], [-1.97, 2.322, 15.732], [-5.833, 5.932, 15.689], [-4.858, 3.217, 16.67], [-1.022, 6.836, 16.675], [-1.946, 4.118, 17.672], [-5.845, 0.511, 17.579], [-0.08, 2.308, 17.694], [-3.881, 5.897, 17.594], [-6.809, 4.998, 18.591], [-2.91, 1.413, 18.559]]}, "structure_relaxed_in_r2scan": {"lattice_angstrom": [[0.0, 7.227, 0.0], [-7.665, 0.0, 0.0], [0.47, 0.379, 33.018]], "species": ["Mo", "Mo", "Mo", "Mo", "Hf", "Hf", "Mo", "Mo", "Mo", "Mo", "B", "Hf", "Hf", "N", "N", "N", "B", "N", "N", "B", "N", "B", "B", "B", "N", "B", "B", "N", "N", "N", "B", "B", "N", "N", "B", "N", "B", "B", "N", "N", "B", "N", "B", "N", "N", "B", "B", "B", "B", "B", "N", "N", "B", "B", "B", "N", "N", "N", "N", "N", "N", "B", "B", "B", "B", "B", "B", "N", "N", "N", "N", "N", "N", "N", "N", "N", "N", "B", "B", "B", "B", "B", "B", "N", "N", "N", "N", "N", "N", "B", "B", "B", "B", "B", "B", "N", "N", "N", "N", "N", "N", "B", "B", "B", "B", "B", "B", "N", "N", "N", "N", "N", "N", "B", "B", "B", "B", "B", "B", "N", "N", "N", "N", "N", "N", "B", "B", "B", "B", "B", "B", "N", "N", "N", "N", "N", "N", "B", "B", "B", "B", "B", "B", "N", "N", "B", "N", "B", "B", "N", "B", "N", "N", "B", "B", "N", "B", "N", "N", "B", "N", "B", "N", "B", "B", "B", "N", "N", "N", "B", "B", "B", "B", "N", "N", "B", "N", "N", "B", "B", "B", "N", "N", "N", "B", "B", "B", "N", "N", "B", "N", "N", "N", "B", "B", "B", "B", "N", "N", "N", "B", "N", "B", "B", "N", "Hf", "Hf", "Mo", "Mo", "Mo", "Mo", "Hf", "Hf", "Mo", "Mo", "Mo", "Mo", "Hf", "Hf", "Mo", "Mo", "Mo", "Mo", "Hf", "Hf", "Mo", "Mo", "Mo", "Mo", "Hf", "Hf"], "cartesian_positions_angstrom": [[-4.316, 3.793, -13.446], [-6.27, 1.993, -13.432], [-0.52, 0.195, -13.369], [-2.398, 5.592, -13.365], [-5.312, 6.458, -12.744], [-1.448, 2.904, -12.031], [-4.39, 1.917, -11.653], [-0.33, 5.591, -11.533], [-2.468, 0.172, -11.466], [-6.357, 3.799, -11.397], [-4.556, 7.207, -10.658], [-3.678, 4.813, -10.392], [-6.803, 1.039, -10.377], [-5.002, 2.828, -9.754], [-0.087, 2.788, -9.724], [-2.454, 6.413, -9.584], [-6.367, 5.484, -9.599], [-5.177, 6.466, -9.584], [-2.578, 2.748, -9.579], [-1.321, 1.944, -9.548], [-7.636, 6.324, -9.552], [-3.816, 1.908, -9.457], [-1.276, 5.547, -9.456], [-7.654, 3.624, -8.387], [-6.367, 4.52, -8.35], [-2.56, 0.024, -8.321], [-5.097, 3.622, -8.315], [-1.276, 0.944, -8.306], [-3.846, 0.93, -8.29], [-1.269, 4.532, -8.308], [-2.554, 3.645, -8.25], [-5.124, 0.022, -8.243], [-3.829, 4.469, -8.247], [-6.401, 0.853, -8.23], [-0.003, 0.022, -8.222], [-7.66, 2.729, -7.056], [-6.399, 1.809, -7.043], [-3.825, 5.414, -7.04], [-5.118, 2.696, -7.043], [-2.554, 6.338, -7.032], [-6.388, 5.414, -7.03], [-5.102, 6.306, -7.014], [-1.268, 1.832, -7.015], [-2.547, 2.709, -7.003], [-0.016, 6.312, -7.0], [-3.832, 1.813, -7.001], [-1.286, 5.423, -7.009], [0.002, 3.62, -5.758], [-2.553, 0.003, -5.748], [-5.111, 3.61, -5.756], [-6.384, 4.517, -5.754], [-1.274, 0.911, -5.744], [-5.113, -0.01, -5.736], [-2.555, 3.62, -5.735], [-7.665, 0.006, -5.73], [-3.836, 0.899, -5.739], [-3.834, 4.516, -5.74], [-1.279, 4.522, -5.741], [-6.387, 0.903, -5.736], [0.001, 2.708, -4.475], [-2.555, 6.323, -4.471], [-1.28, 1.813, -4.466], [-6.389, 5.418, -4.468], [-3.831, 5.416, -4.47], [-3.832, 1.804, -4.466], [-6.385, 1.808, -4.471], [-1.276, 5.424, -4.464], [0.002, 6.323, -4.466], [-5.106, 2.708, -4.473], [-5.11, 6.315, -4.464], [-2.559, 2.712, -4.467], [-1.278, 4.517, -3.194], [-1.278, 0.903, -3.194], [-6.387, 4.517, -3.194], [-6.387, 0.903, -3.194], [-3.832, 4.517, -3.194], [-3.832, 0.903, -3.194], [0.0, 0.0, -3.194], [0.0, 3.613, -3.194], [-5.11, 0.0, -3.194], [-5.11, 3.613, -3.194], [-2.555, 0.0, -3.194], [-2.555, 3.613, -3.194], [0.0, 6.323, -1.916], [0.0, 2.71, -1.916], [-5.11, 6.323, -1.916], [-5.11, 2.71, -1.916], [-2.555, 6.323, -1.916], [-2.555, 2.71, -1.916], [-6.387, 1.807, -1.916], [-6.387, 5.42, -1.916], [-3.832, 1.807, -1.916], [-3.832, 5.42, -1.916], [-1.278, 1.807, -1.916], [-1.278, 5.42, -1.916], [-6.387, 0.903, -0.639], [-6.387, 4.517, -0.639], [-3.832, 0.903, -0.639], [-3.832, 4.517, -0.639], [-1.278, 0.903, -0.639], [-1.278, 4.517, -0.639], [-5.11, 3.613, -0.639], [-5.11, 7.227, -0.639], [-2.555, 3.613, -0.639], [-2.555, 7.227, -0.639], [0.0, 3.613, -0.639], [0.0, 7.227, -0.639], [-5.11, 2.71, 0.639], [-5.11, 6.323, 0.639], [-2.555, 2.71, 0.639], [-2.555, 6.323, 0.639], [-7.665, 2.71, 0.639], [-7.665, 6.323, 0.639], [-3.832, 5.42, 0.639], [-3.832, 1.807, 0.639], [-1.278, 5.42, 0.639], [-1.278, 1.807, 0.639], [-6.387, 5.42, 0.639], [-6.387, 1.807, 0.639], [-3.832, 4.517, 1.916], [-3.832, 0.903, 1.916], [-1.278, 4.517, 1.916], [-1.278, 0.903, 1.916], [-6.387, 4.517, 1.916], [-6.387, 0.903, 1.916], [-2.555, 0.0, 1.916], [-2.555, 3.613, 1.916], [0.0, 0.0, 1.916], [0.0, 3.613, 1.916], [-5.11, 0.0, 1.916], [-5.11, 3.613, 1.916], [-2.555, 6.323, 3.194], [-2.555, 2.71, 3.194], [0.0, 6.323, 3.194], [0.0, 2.71, 3.194], [-5.11, 6.323, 3.194], [-5.11, 2.71, 3.194], [-1.278, 1.807, 3.194], [-1.278, 5.42, 3.194], [-6.387, 1.807, 3.194], [-6.387, 5.42, 3.194], [-3.832, 1.807, 3.194], [-3.832, 5.42, 3.194], [-6.39, 4.521, 4.466], [-3.834, 0.911, 4.471], [-5.107, 0.001, 4.464], [-6.386, 0.902, 4.473], [-2.556, 0.008, 4.46], [-0.0, 0.002, 4.47], [-1.274, 4.513, 4.468], [-5.114, 3.616, 4.465], [-1.276, 0.907, 4.475], [-3.83, 4.515, 4.474], [0.002, 3.613, 4.47], [-2.55, 3.612, 4.475], [-5.103, 6.324, 5.732], [-6.388, 5.425, 5.73], [-2.548, 6.333, 5.738], [-0.009, 6.322, 5.744], [-3.834, 1.808, 5.748], [-5.11, 2.711, 5.748], [-3.823, 5.425, 5.735], [-7.664, 2.705, 5.753], [-1.278, 1.809, 5.758], [-1.281, 5.414, 5.74], [-6.386, 1.806, 5.756], [-2.556, 2.71, 5.762], [-6.388, 4.509, 6.984], [-3.831, 0.917, 7.006], [-2.554, 0.013, 7.004], [-5.113, 0.01, 7.007], [-0.002, 0.009, 7.015], [-5.117, 3.608, 7.025], [-3.833, 4.506, 7.019], [-1.274, 4.505, 7.023], [-7.665, 3.602, 7.031], [-1.282, 0.916, 7.044], [-6.389, 0.907, 7.038], [-2.55, 3.616, 7.043], [-6.391, 5.422, 8.238], [-3.843, 5.447, 8.232], [-5.109, 6.314, 8.244], [-2.55, 6.29, 8.257], [-0.009, 6.301, 8.285], [-3.839, 1.824, 8.306], [-1.276, 5.398, 8.309], [-1.277, 1.823, 8.362], [-5.112, 2.712, 8.354], [-0.005, 2.688, 8.356], [-6.38, 1.791, 8.381], [-2.568, 2.736, 8.38], [-6.411, 4.506, 9.424], [-3.806, 0.861, 9.457], [-2.559, 7.177, 9.462], [-7.636, 0.018, 9.463], [-5.04, 7.201, 9.562], [-5.154, 3.704, 9.574], [-1.273, 0.835, 9.592], [-3.892, 4.636, 9.605], [-1.295, 4.568, 9.605], [-0.047, 3.625, 9.614], [-6.36, 0.806, 9.633], [-2.569, 3.788, 9.628], [-4.115, 5.91, 10.635], [-7.598, 3.027, 11.073], [-2.847, 1.472, 11.22], [-6.772, 5.123, 11.338], [-0.041, 0.742, 11.579], [-3.817, 4.082, 11.784], [-2.023, 5.907, 11.763], [-5.746, 2.398, 11.897], [-4.788, 6.838, 12.905], [-0.963, 3.285, 12.931], [-0.086, 6.06, 13.784], [-1.918, 0.523, 13.832], [-3.851, 2.319, 13.868], [-5.745, 4.143, 13.893], [-6.732, 1.465, 14.743], [-2.89, 5.067, 14.746], [-0.042, 4.173, 15.763], [-3.873, 0.53, 15.75], [-1.932, 2.359, 15.756], [-5.782, 5.967, 15.728], [-4.821, 3.257, 16.714], [-0.984, 6.872, 16.714], [-1.92, 4.15, 17.691], [-5.802, 0.559, 17.638], [-0.048, 2.364, 17.705], [-3.832, 5.955, 17.652], [-6.759, 5.044, 18.632], [-2.882, 1.456, 18.631]]}}, {"contact_face": "(110)", "contact_strains_percent": [-4.3, -4.3], "area_angstrom2": 36.9, "formula": "B64Hf10Mo18N64", "electron_barrier_eV": 2.6, "hole_barrier_eV": 3.19, "interface_energy_J_per_m2": 3.4, "k_mesh": [6, 4, 1], "largest_force_eV_per_angstrom": 0.233, "relaxation_settled": true, "thickest_mixed_layer_angstrom": 0.0, "contact_atoms": 28, "contact_atoms_over_3.6_angstrom_from_the_semiconductors": 16, "structure_from_the_learned_potential": {"lattice_angstrom": [[5.11, 0.0, 0.0], [0.0, 7.227, 0.0], [1.272, 1.803, 34.247]], "species": ["Hf", "Hf", "Mo", "Mo", "Mo", "Mo", "Hf", "Hf", "Mo", "Mo", "N", "N", "B", "B", "N", "N", "B", "B", "N", "N", "B", "B", "N", "B", "B", "N", "N", "N", "B", "B", "N", "N", "B", "B", "B", "N", "N", "B", "N", "B", "B", "N", "N", "N", "N", "B", "B", "B", "N", "B", "N", "N", "N", "N", "B", "B", "B", "B", "N", "N", "N", "N", "B", "B", "B", "B", "N", "N", "N", "N", "B", "B", "B", "B", "N", "N", "N", "N", "B", "B", "B", "B", "N", "N", "N", "N", "B", "B", "B", "B", "N", "N", "N", "N", "B", "B", "B", "B", "B", "B", "B", "N", "N", "B", "N", "N", "N", "B", "B", "N", "B", "N", "B", "N", "B", "B", "B", "B", "N", "N", "N", "N", "N", "B", "B", "N", "B", "B", "N", "N", "B", "B", "N", "N", "B", "B", "N", "N", "Mo", "Mo", "Hf", "Hf", "Mo", "Mo", "Mo", "Mo", "Hf", "Hf", "Mo", "Mo", "Mo", "Mo", "Hf", "Hf", "Mo", "Mo"], "cartesian_positions_angstrom": [[1.284, 1.581, -14.355], [3.837, 3.376, -14.353], [2.555, 6.092, -14.326], [0.012, 6.093, -14.326], [3.834, 0.664, -12.953], [1.28, 4.284, -12.901], [3.832, 5.248, -11.751], [1.275, 7.02, -11.578], [5.103, 2.464, -11.546], [2.562, 2.463, -11.542], [0.014, 6.168, -9.662], [2.55, 6.162, -9.66], [1.276, 1.87, -9.566], [3.828, 1.915, -9.515], [-0.002, 2.693, -9.487], [2.549, 2.701, -9.481], [1.28, 5.466, -9.373], [3.839, 5.486, -9.344], [3.834, 0.849, -8.385], [1.28, 0.844, -8.371], [2.558, -0.004, -8.308], [0.001, 0.001, -8.313], [1.274, 4.478, -8.285], [2.556, 3.6, -8.268], [5.108, 3.592, -8.275], [3.833, 4.488, -8.264], [0.001, 6.324, -7.041], [2.554, 6.315, -7.034], [1.28, 1.792, -7.019], [3.834, 1.796, -7.008], [2.558, 2.686, -7.017], [5.11, 2.685, -7.017], [1.275, 5.423, -6.986], [3.836, 5.422, -6.98], [-0.001, -0.004, -5.738], [1.274, 0.894, -5.752], [3.828, 0.89, -5.754], [2.55, -0.006, -5.736], [1.277, 4.509, -5.741], [2.552, 3.599, -5.736], [0.006, 3.594, -5.734], [3.835, 4.504, -5.737], [5.112, 6.317, -4.473], [2.556, 6.311, -4.473], [2.556, 2.704, -4.473], [3.836, 1.806, -4.462], [1.278, 5.416, -4.457], [1.281, 1.806, -4.46], [0.003, 2.703, -4.468], [3.837, 5.415, -4.456], [3.832, 4.517, -3.194], [3.832, 0.903, -3.194], [1.278, 4.517, -3.194], [1.278, 0.903, -3.194], [0.0, 0.0, -3.194], [0.0, 3.613, -3.194], [2.555, 0.0, -3.194], [2.555, 3.613, -3.194], [0.0, 6.323, -1.916], [0.0, 2.71, -1.916], [2.555, 6.323, -1.916], [2.555, 2.71, -1.916], [1.278, 1.807, -1.916], [1.278, 5.42, -1.916], [3.832, 1.807, -1.916], [3.832, 5.42, -1.916], [1.278, 0.903, -0.639], [1.278, 4.517, -0.639], [3.832, 0.903, -0.639], [3.832, 4.517, -0.639], [2.555, 3.613, -0.639], [2.555, 7.227, -0.639], [5.11, 3.613, -0.639], [5.11, 7.227, -0.639], [2.555, 2.71, 0.639], [2.555, 6.323, 0.639], [0.0, 2.71, 0.639], [0.0, 6.323, 0.639], [3.832, 5.42, 0.639], [3.832, 1.807, 0.639], [1.278, 5.42, 0.639], [1.278, 1.807, 0.639], [3.832, 4.517, 1.916], [3.832, 0.903, 1.916], [1.278, 4.517, 1.916], [1.278, 0.903, 1.916], [0.0, 0.0, 1.916], [0.0, 3.613, 1.916], [2.555, 0.0, 1.916], [2.555, 3.613, 1.916], [0.0, 6.323, 3.194], [0.0, 2.71, 3.194], [2.555, 6.323, 3.194], [2.555, 2.71, 3.194], [1.278, 1.807, 3.194], [1.278, 5.42, 3.194], [3.832, 1.807, 3.194], [3.832, 5.42, 3.194], [5.115, 0.002, 4.463], [2.551, -0.005, 4.456], [0.003, 3.611, 4.463], [3.831, 4.508, 4.472], [1.281, 4.507, 4.468], [2.556, 3.608, 4.46], [1.283, 0.902, 4.476], [3.826, 0.895, 4.477], [5.115, 6.313, 5.74], [3.832, 5.41, 5.734], [1.279, 5.399, 5.733], [2.549, 6.318, 5.742], [3.833, 1.802, 5.742], [2.56, 2.704, 5.752], [1.284, 1.807, 5.739], [5.11, 2.698, 5.755], [5.108, -0.001, 6.981], [2.55, 0.004, 6.991], [-0.003, 3.606, 7.009], [2.558, 3.601, 7.016], [1.278, 4.491, 7.018], [3.83, 4.499, 7.018], [3.83, 0.896, 7.036], [1.271, 0.903, 7.037], [5.111, 6.297, 8.264], [1.276, 5.405, 8.27], [3.832, 5.412, 8.272], [2.551, 6.287, 8.29], [3.827, 1.806, 8.31], [1.271, 1.812, 8.311], [2.55, 2.658, 8.366], [5.101, 2.659, 8.384], [5.11, 0.074, 9.343], [2.548, 0.053, 9.372], [3.828, 4.513, 9.485], [1.278, 4.507, 9.483], [5.107, 3.728, 9.512], [2.555, 3.682, 9.565], [3.818, 0.745, 9.66], [1.284, 0.755, 9.664], [3.836, 4.267, 11.551], [1.27, 4.264, 11.55], [2.551, 1.607, 11.583], [5.107, 7.052, 11.752], [2.553, 6.089, 12.906], [0.002, 2.471, 12.956], [1.285, 0.672, 14.33], [3.828, 0.671, 14.331], [5.11, 5.181, 14.357], [2.558, 3.386, 14.361], [0.001, 2.468, 15.746], [2.556, 6.095, 15.725], [1.281, 4.286, 17.124], [3.834, 4.286, 17.125], [2.555, 1.577, 17.127], [0.001, 6.986, 17.126], [2.554, 6.093, 18.523], [0.002, 2.469, 18.505]]}, "structure_relaxed_in_r2scan": {"lattice_angstrom": [[5.11, 0.0, 0.0], [0.0, 7.227, 0.0], [1.275, 1.788, 34.284]], "species": ["Hf", "Hf", "Mo", "Mo", "Mo", "Mo", "Hf", "Hf", "Mo", "Mo", "N", "N", "B", "B", "N", "N", "B", "B", "N", "N", "B", "B", "N", "B", "B", "N", "N", "N", "B", "B", "N", "N", "B", "B", "B", "N", "N", "B", "N", "B", "B", "N", "N", "N", "N", "B", "B", "B", "N", "B", "N", "N", "N", "N", "B", "B", "B", "B", "N", "N", "N", "N", "B", "B", "B", "B", "N", "N", "N", "N", "B", "B", "B", "B", "N", "N", "N", "N", "B", "B", "B", "B", "N", "N", "N", "N", "B", "B", "B", "B", "N", "N", "N", "N", "B", "B", "B", "B", "B", "B", "B", "N", "N", "B", "N", "N", "N", "B", "B", "N", "B", "N", "B", "N", "B", "B", "B", "B", "N", "N", "N", "N", "N", "B", "B", "N", "B", "B", "N", "N", "B", "B", "N", "N", "B", "B", "N", "N", "Mo", "Mo", "Hf", "Hf", "Mo", "Mo", "Mo", "Mo", "Hf", "Hf", "Mo", "Mo", "Mo", "Mo", "Hf", "Hf", "Mo", "Mo"], "cartesian_positions_angstrom": [[1.279, 1.98, -14.305], [3.834, 3.789, -14.318], [2.552, 6.509, -14.344], [0.005, 6.509, -14.344], [3.834, 1.09, -12.897], [1.279, 4.702, -12.896], [3.834, 5.685, -11.729], [1.279, 7.352, -11.565], [5.142, 2.879, -11.508], [2.525, 2.882, -11.508], [0.011, 6.265, -9.631], [2.545, 6.266, -9.631], [1.277, 1.894, -9.55], [3.832, 1.939, -9.43], [-0.01, 2.712, -9.45], [2.565, 2.712, -9.45], [1.278, 5.481, -9.505], [3.832, 5.447, -9.437], [3.832, 0.869, -8.351], [1.277, 0.872, -8.339], [2.553, -0.006, -8.361], [0.002, -0.007, -8.36], [1.277, 4.519, -8.312], [2.555, 3.644, -8.276], [5.109, 3.644, -8.276], [3.832, 4.524, -8.258], [0.0, 6.331, -7.032], [2.555, 6.332, -7.033], [1.278, 1.803, -7.032], [3.832, 1.812, -7.02], [2.553, 2.71, -7.008], [5.112, 2.71, -7.008], [1.278, 5.437, -7.024], [3.832, 5.435, -7.002], [0.003, 0.004, -5.755], [1.279, 0.903, -5.753], [3.833, 0.904, -5.756], [2.555, 0.002, -5.754], [1.276, 4.521, -5.75], [2.553, 3.613, -5.738], [0.001, 3.612, -5.737], [3.832, 4.519, -5.738], [5.111, 6.325, -4.473], [2.554, 6.324, -4.472], [2.553, 2.709, -4.466], [3.832, 1.807, -4.47], [1.278, 5.422, -4.47], [1.277, 1.804, -4.47], [0.001, 2.708, -4.465], [3.833, 5.421, -4.467], [3.832, 4.517, -3.194], [3.832, 0.903, -3.194], [1.278, 4.517, -3.194], [1.278, 0.903, -3.194], [0.0, 0.0, -3.194], [0.0, 3.613, -3.194], [2.555, 0.0, -3.194], [2.555, 3.613, -3.194], [0.0, 6.323, -1.916], [0.0, 2.71, -1.916], [2.555, 6.323, -1.916], [2.555, 2.71, -1.916], [1.278, 1.807, -1.916], [1.278, 5.42, -1.916], [3.832, 1.807, -1.916], [3.832, 5.42, -1.916], [1.278, 0.903, -0.639], [1.278, 4.517, -0.639], [3.832, 0.903, -0.639], [3.832, 4.517, -0.639], [2.555, 3.613, -0.639], [2.555, 7.227, -0.639], [5.11, 3.613, -0.639], [5.11, 7.227, -0.639], [2.555, 2.71, 0.639], [2.555, 6.323, 0.639], [0.0, 2.71, 0.639], [0.0, 6.323, 0.639], [3.832, 5.42, 0.639], [3.832, 1.807, 0.639], [1.278, 5.42, 0.639], [1.278, 1.807, 0.639], [3.832, 4.517, 1.916], [3.832, 0.903, 1.916], [1.278, 4.517, 1.916], [1.278, 0.903, 1.916], [0.0, 0.0, 1.916], [0.0, 3.613, 1.916], [2.555, 0.0, 1.916], [2.555, 3.613, 1.916], [0.0, 6.323, 3.194], [0.0, 2.71, 3.194], [2.555, 6.323, 3.194], [2.555, 2.71, 3.194], [1.278, 1.807, 3.194], [1.278, 5.42, 3.194], [3.832, 1.807, 3.194], [3.832, 5.42, 3.194], [5.108, -0.0, 4.468], [2.557, 0.001, 4.471], [0.001, 3.612, 4.471], [3.831, 4.512, 4.463], [1.279, 4.516, 4.466], [2.554, 3.611, 4.47], [1.278, 0.901, 4.47], [3.832, 0.907, 4.474], [5.11, 6.32, 5.736], [3.832, 5.412, 5.738], [1.28, 5.414, 5.742], [2.557, 6.321, 5.746], [3.834, 1.807, 5.759], [2.557, 2.704, 5.749], [1.284, 1.801, 5.756], [5.117, 2.703, 5.753], [5.113, 0.011, 6.999], [2.556, 0.013, 7.019], [0.0, 3.612, 7.017], [2.559, 3.606, 7.027], [1.28, 4.509, 7.011], [3.834, 4.515, 7.013], [3.834, 0.906, 7.036], [1.28, 0.908, 7.039], [5.109, 6.332, 8.26], [1.276, 5.452, 8.274], [3.831, 5.454, 8.276], [2.553, 6.33, 8.313], [3.829, 1.804, 8.357], [1.28, 1.807, 8.36], [2.555, 2.685, 8.34], [5.108, 2.679, 8.355], [5.109, 0.034, 9.435], [2.554, 0.066, 9.504], [3.841, 4.525, 9.451], [1.266, 4.524, 9.45], [5.108, 3.75, 9.433], [2.554, 3.707, 9.55], [3.821, 0.851, 9.631], [1.287, 0.85, 9.631], [3.802, 4.68, 11.51], [1.306, 4.68, 11.51], [2.554, 1.929, 11.565], [5.109, 7.482, 11.732], [2.554, 6.498, 12.897], [-0.001, 2.886, 12.9], [1.28, 1.075, 14.345], [3.827, 1.075, 14.345], [5.109, 5.581, 14.321], [2.554, 3.773, 14.307], [-0.001, 2.868, 15.749], [2.554, 6.484, 15.74], [1.277, 4.676, 17.143], [3.83, 4.676, 17.143], [2.554, 1.966, 17.143], [-0.001, 7.376, 17.143], [2.554, 6.482, 18.546], [-0.001, 2.866, 18.537]]}}], "notes_on_the_results": {"notes": ["the search could add or remove atoms at the chemical potentials given, as if from a reservoir, and the interface energy includes what that gained; had the two crystals been their only source, with pure elements left over, the same cells would give 3.55 J/m², or less if those elements reacted in turn"]}, "run_times": ["structure search with the learned potential PET-MAD, 3 runs (156 to 231 atoms): 514 to 1,433 s each on 16 vCPUs (AMD EPYC, Intel Xeon).", "r²SCAN relaxation in our DFT code, 3 runs (156 to 231 atoms): 509 to 1,095 s each on 16 vCPUs (Intel Xeon).", "r²SCAN single point in our DFT code (222 atoms): 2,730 s on 16 vCPUs (Intel Xeon).", "r²SCAN single point in our DFT code, 2 runs (156 to 231 atoms): 113 to 151 s each on 16 vCPUs (Intel Xeon)."]}